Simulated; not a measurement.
{"material": "ScGa₂ on 3C-SiC(001)", "family": "contacts to silicon carbide", "design": {"semiconductor": "3C-SiC", "face": "(001)", "contact": "ScGa2"}, "name": "ScGa₂ on 3C-SiC(001)", "semiconductor": "3C-SiC", "semiconductor_face": "(001)", "contact": "ScGa2", "contact_structure": "relaxed from COD 1523235", "contact_space_group": "Imma", "spin": "none, so any magnetic order is left out", "terminating_element": null, "segregated_element": null, "method": "Periodic cells of alternating semiconductor and contact, each with two interfaces and its own orientation of the contact, which takes the strain. The learned potential PET-MAD chose each cell's endings and arrangement. Our DFT code then relaxed all but the semiconductor's middle in r²SCAN (PAW, 480 eV). A barrier joins r²SCAN's Fermi level to the bulk's HSE06 band edges through the electrostatic potential in that middle, with spin–orbit coupling in the valence edge. It and the interface energy are means of the cell's two interfaces. The interface energy is against the bulk semiconductor and the strained contact, whose strain energy is the learned potential's, at the chemical potentials given, which are in the middle of any range that is left free, and against the pure element for any added atoms. That with no reservoir has each cell at the potentials that favour it least, of those that the two crystals allow. A relaxation has settled once its forces are under 0.12 eV/Å and the next step promises under 0.03 eV, or once they are under 0.35 eV/Å and two steps have gained under 0.03 eV.", "check_against_measurements": {"summary": "This method failed its comparison with measurements on such contacts. Against 8 published barriers of cleanly laid or reacted contacts on bare 6H-SiC, it was 0.39 eV off (root mean square), and 0.18 eV too high on average. Seven more, on oxygen-covered 3C-SiC, were 0.71 eV too low. Over all 15, the difference between two contacts was 0.51 eV off, which is worse than the 0.41 eV of predicting none, and had the right sign in only 12 of 23 pairs that differ by 0.2 eV or more. Most compounds, and interface energies, are unchecked. The calculated gaps are 0.11 to 0.14 eV under the measured ones in Hara's thesis (Kyoto University). So these values are this method's, and aren't known to be a real contact's.", "properties": {}}, "notes": ["every interface is clean and at 0 K; the search lets the outer 3 to 4 Å of each crystal mix, which for a reactive metal can take up most or all of the contact, as that may be only 11 Å thick", "the search is short and can miss the lowest arrangement, and the barriers have no image lowering or band bending", "the k-mesh is shifted to leave out the zone's centre, so states at a band's very edge aren't sampled; a negative barrier means that the Fermi level lies in the band, and its size is rough", "VASP supplied the band edges' small steps from the k-mesh to the true extrema, and the spin–orbit shift"], "caution": "Some of these results are doubtful; see the notes after them.", "electron_barrier_eV": 0.04, "hole_barrier_eV": 2.18, "hse06_band_gap_eV": 2.22, "interface_energy_J_per_m2": 1.75, "interface_energy_with_no_reservoir_J_per_m2": 2.71, "values_are": "means over the cells", "cells_without_a_result": 0, "barrier_standard_error_eV": 0.19, "barrier_standard_error_is": "from the 0.27 eV by which such a contact's cells usually scatter", "chemical_potentials_against_the_elements_eV": {"Si": -0.36, "C": -0.36, "Sc": -0.96, "Ga": -0.48}, "cells": [{"contact_face": "(001)", "contact_strains_percent": [0.4, -6.7], "area_angstrom2": 75.8, "formula": "C72Ga36Sc25Si80", "electron_barrier_eV": 0.06, "hole_barrier_eV": 2.16, "interface_energy_J_per_m2": 1.78, "k_mesh": [4, 2, 1], "largest_force_eV_per_angstrom": 0.066, "relaxation_settled": true, "thickest_mixed_layer_angstrom": 0.0, "contact_atoms": 61, "contact_atoms_over_3.6_angstrom_from_the_semiconductors": 38, "structure_from_the_learned_potential": {"lattice_angstrom": [[6.157, 0.0, 0.0], [0.0, 12.314, 0.0], [1.546, -4.632, 35.495]], "species": ["Ga", "Ga", "Ga", "Ga", "Ga", "Ga", "Ga", "Ga", "Ga", "Ga", "Ga", "Ga", "Sc", "Sc", "Sc", "Sc", "Sc", "Sc", "Sc", "Si", "Si", "Si", "Si", "Si", "Si", "Si", "Si", "C", "C", "C", "C", "C", "C", "C", "C", "Si", "Si", "Si", "Si", "Si", "Si", "Si", "Si", "C", "C", "C", "C", "C", "C", "C", "C", "Si", "Si", "Si", "Si", "Si", "Si", "Si", "Si", "C", "C", "C", "C", "C", "C", "C", "C", "Si", "Si", "Si", "Si", "Si", "Si", "Si", "Si", "C", "C", "C", "C", "C", "C", "C", "C", "Si", "Si", "Si", "Si", "Si", "Si", "Si", "Si", "C", "C", "C", "C", "C", "C", "C", "C", "Si", "Si", "Si", "Si", "Si", "Si", "Si", "Si", "C", "C", "C", "C", "C", "C", "C", "C", "Si", "Si", "Si", "Si", "Si", "Si", "Si", "Si", "C", "C", "C", "C", "C", "C", "C", "C", "Si", "Si", "Si", "Si", "Si", "Si", "Si", "Si", "C", "C", "C", "C", "C", "C", "C", "C", "Si", "Si", "Si", "Si", "Si", "Si", "Si", "Si", "C", "C", "C", "C", "C", "C", "C", "C", "Si", "Si", "Si", "Si", "Si", "Si", "Si", "Si", "Sc", "Sc", "Sc", "Sc", "Sc", "Sc", "Ga", "Ga", "Ga", "Ga", "Ga", "Ga", "Ga", "Ga", "Ga", "Ga", "Ga", "Ga", "Sc", "Sc", "Sc", "Sc", "Sc", "Sc", "Ga", "Ga", "Ga", "Ga", "Ga", "Ga", "Ga", "Ga", "Ga", "Ga", "Ga", "Ga", "Sc", "Sc", "Sc", "Sc", "Sc", "Sc"], "cartesian_positions_angstrom": [[1.277, 8.268, -15.293], [1.275, 4.066, -15.293], [4.87, 4.068, -15.298], [4.872, 8.267, -15.299], [1.277, 0.011, -15.128], [4.874, 0.01, -15.128], [1.263, 6.169, -13.941], [4.898, 6.17, -13.942], [4.747, 2.111, -13.76], [1.423, 10.228, -13.755], [4.748, 10.224, -13.759], [1.427, 2.107, -13.753], [3.08, 8.013, -12.931], [3.082, 4.323, -12.93], [3.084, 12.324, -12.676], [0.0, 0.007, -12.148], [0.002, 3.03, -11.508], [0.003, 9.292, -11.509], [0.002, 6.162, -11.447], [4.277, 7.747, -10.364], [4.277, 4.576, -10.363], [1.88, 4.574, -10.362], [1.881, 7.747, -10.362], [1.827, 10.93, -10.314], [4.328, 10.932, -10.316], [1.826, 1.392, -10.315], [4.327, 1.392, -10.315], [1.546, 6.162, -9.329], [4.607, 6.163, -9.329], [4.611, 9.295, -9.312], [1.543, 9.295, -9.31], [1.542, 3.028, -9.31], [4.611, 3.029, -9.31], [1.56, 12.318, -9.098], [4.598, 12.319, -9.099], [-0.002, 6.162, -8.234], [6.156, 9.268, -8.209], [-0.002, 3.055, -8.208], [3.078, 6.161, -8.194], [3.078, 9.272, -8.173], [3.077, 3.051, -8.173], [0.0, 0.004, -8.106], [3.079, 12.318, -8.029], [-0.001, 7.702, -7.145], [6.156, 4.619, -7.145], [3.078, 7.705, -7.116], [3.078, 4.616, -7.116], [-0.001, 10.759, -7.064], [6.156, 1.563, -7.064], [3.078, 1.569, -7.026], [3.078, 10.753, -7.026], [1.534, 7.698, -6.011], [4.622, 7.698, -6.011], [1.534, 4.621, -6.011], [4.622, 4.621, -6.011], [4.624, 10.761, -5.964], [1.532, 1.557, -5.964], [4.624, 1.557, -5.964], [1.532, 10.761, -5.964], [1.536, 0.002, -4.898], [1.535, 3.096, -4.899], [1.536, 6.159, -4.921], [1.535, 9.221, -4.899], [4.621, 0.002, -4.898], [4.621, 3.097, -4.899], [4.62, 6.159, -4.921], [4.621, 9.221, -4.899], [3.079, 9.236, -3.81], [3.079, 0.0, -3.81], [3.079, 3.079, -3.81], [3.079, 6.157, -3.81], [6.157, 9.236, -3.81], [6.157, 0.0, -3.81], [6.157, 3.079, -3.81], [0.0, 6.157, -3.81], [3.079, 10.775, -2.721], [3.079, 1.539, -2.721], [3.079, 4.618, -2.721], [3.079, 7.696, -2.721], [6.157, 10.775, -2.721], [6.157, 1.539, -2.721], [6.157, 4.618, -2.721], [0.0, 7.696, -2.721], [4.618, 7.696, -1.633], [4.618, 10.775, -1.633], [4.618, 1.539, -1.633], [4.618, 4.618, -1.633], [1.539, 7.696, -1.633], [1.539, 10.775, -1.633], [1.539, 1.539, -1.633], [1.539, 4.618, -1.633], [4.618, 9.236, -0.544], [4.618, 0.0, -0.544], [4.618, 3.079, -0.544], [4.618, 6.157, -0.544], [1.539, 9.236, -0.544], [1.539, 0.0, -0.544], [1.539, 3.079, -0.544], [1.539, 6.157, -0.544], [0.0, 6.157, 0.544], [0.0, 9.236, 0.544], [0.0, 0.0, 0.544], [0.0, 3.079, 0.544], [3.079, 6.157, 0.544], [3.079, 9.236, 0.544], [3.079, 0.0, 0.544], [3.079, 3.079, 0.544], [0.0, 7.696, 1.633], [0.0, 10.775, 1.633], [0.0, 1.539, 1.633], [0.0, 4.618, 1.633], [3.079, 7.696, 1.633], [3.079, 10.775, 1.633], [3.079, 1.539, 1.633], [3.079, 4.618, 1.633], [1.539, 4.618, 2.721], [1.539, 7.696, 2.721], [1.539, 10.775, 2.721], [1.539, 1.539, 2.721], [4.618, 4.618, 2.721], [4.618, 7.696, 2.721], [4.618, 10.775, 2.721], [4.618, 1.539, 2.721], [1.539, 6.157, 3.81], [1.539, 9.236, 3.81], [1.539, 0.0, 3.81], [1.539, 3.079, 3.81], [4.618, 6.157, 3.81], [4.618, 9.236, 3.81], [4.618, 0.0, 3.81], [4.618, 3.079, 3.81], [3.063, 3.073, 4.902], [3.065, 6.145, 4.885], [3.065, 9.244, 4.885], [3.063, 0.002, 4.902], [6.173, 3.073, 4.902], [6.171, 6.145, 4.884], [6.171, 9.243, 4.884], [0.016, 0.002, 4.901], [0.024, 7.694, 5.947], [3.054, 7.694, 5.948], [0.025, 10.781, 6.003], [3.055, 10.782, 6.003], [0.025, 4.607, 6.003], [3.054, 4.607, 6.004], [0.036, 1.536, 6.024], [3.043, 1.537, 6.024], [4.618, 7.692, 6.955], [4.62, 10.763, 7.032], [4.619, 4.623, 7.033], [4.619, 1.536, 7.027], [1.539, 7.693, 7.059], [1.541, 10.78, 7.136], [1.539, 4.604, 7.138], [1.54, 1.535, 7.193], [4.618, 9.211, 8.041], [4.618, 6.174, 8.044], [4.62, 12.31, 8.064], [4.619, 3.076, 8.063], [1.539, 9.232, 8.2], [1.537, 6.153, 8.201], [1.541, 12.298, 8.366], [1.539, 3.085, 8.368], [6.076, 8.885, 9.139], [3.16, 8.884, 9.138], [3.157, 6.503, 9.139], [6.076, 6.504, 9.143], [5.974, 12.289, 9.338], [3.267, 12.288, 9.341], [5.97, 3.1, 9.34], [3.268, 3.103, 9.341], [1.542, 10.43, 10.512], [1.541, 4.967, 10.526], [1.545, 1.54, 10.79], [4.622, 5.228, 11.238], [4.624, 10.148, 11.251], [4.625, 1.533, 11.473], [2.911, 7.691, 11.57], [0.188, 7.693, 11.576], [2.836, 3.505, 12.515], [0.255, 3.506, 12.519], [2.836, 11.873, 12.513], [0.258, 11.873, 12.52], [0.286, 5.754, 13.56], [2.806, 5.752, 13.561], [2.799, 9.628, 13.562], [0.284, 9.63, 13.57], [2.842, 1.532, 13.928], [0.245, 1.532, 13.932], [4.623, 11.729, 14.694], [4.623, 3.653, 14.694], [4.624, 7.693, 14.237], [1.545, 3.606, 15.444], [1.546, 7.691, 15.352], [1.545, 11.778, 15.448], [5.916, 1.534, 16.403], [5.918, 5.687, 16.227], [5.917, 9.694, 16.231], [3.326, 1.535, 16.401], [3.327, 5.687, 16.228], [3.326, 9.697, 16.229], [3.323, 3.642, 17.697], [3.331, 7.691, 17.712], [3.322, 11.741, 17.697], [5.923, 3.642, 17.695], [5.915, 7.69, 17.713], [5.923, 11.74, 17.696], [1.546, 1.534, 18.648], [1.546, 5.686, 18.609], [1.546, 9.699, 18.611], [4.623, 5.691, 19.344], [4.623, 9.693, 19.342], [4.623, 1.535, 19.348]]}, "structure_relaxed_in_r2scan": {"lattice_angstrom": [[6.157, 0.0, 0.0], [0.0, 12.314, 0.0], [1.541, -4.625, 35.481]], "species": ["Ga", "Ga", "Ga", "Ga", "Ga", "Ga", "Ga", "Ga", "Ga", "Ga", "Ga", "Ga", "Sc", "Sc", "Sc", "Sc", "Sc", "Sc", "Sc", "Si", "Si", "Si", "Si", "Si", "Si", "Si", "Si", "C", "C", "C", "C", "C", "C", "C", "C", "Si", "Si", "Si", "Si", "Si", "Si", "Si", "Si", "C", "C", "C", "C", "C", "C", "C", "C", "Si", "Si", "Si", "Si", "Si", "Si", "Si", "Si", "C", "C", "C", "C", "C", "C", "C", "C", "Si", "Si", "Si", "Si", "Si", "Si", "Si", "Si", "C", "C", "C", "C", "C", "C", "C", "C", "Si", "Si", "Si", "Si", "Si", "Si", "Si", "Si", "C", "C", "C", "C", "C", "C", "C", "C", "Si", "Si", "Si", "Si", "Si", "Si", "Si", "Si", "C", "C", "C", "C", "C", "C", "C", "C", "Si", "Si", "Si", "Si", "Si", "Si", "Si", "Si", "C", "C", "C", "C", "C", "C", "C", "C", "Si", "Si", "Si", "Si", "Si", "Si", "Si", "Si", "C", "C", "C", "C", "C", "C", "C", "C", "Si", "Si", "Si", "Si", "Si", "Si", "Si", "Si", "C", "C", "C", "C", "C", "C", "C", "C", "Si", "Si", "Si", "Si", "Si", "Si", "Si", "Si", "Sc", "Sc", "Sc", "Sc", "Sc", "Sc", "Ga", "Ga", "Ga", "Ga", "Ga", "Ga", "Ga", "Ga", "Ga", "Ga", "Ga", "Ga", "Sc", "Sc", "Sc", "Sc", "Sc", "Sc", "Ga", "Ga", "Ga", "Ga", "Ga", "Ga", "Ga", "Ga", "Ga", "Ga", "Ga", "Ga", "Sc", "Sc", "Sc", "Sc", "Sc", "Sc"], "cartesian_positions_angstrom": [[1.318, 8.244, -15.289], [1.318, 4.076, -15.289], [4.84, 4.076, -15.288], [4.84, 8.244, -15.289], [1.354, 0.003, -15.093], [4.804, 0.003, -15.093], [1.298, 6.16, -13.95], [4.859, 6.16, -13.95], [4.708, 2.126, -13.736], [1.45, 10.194, -13.736], [4.708, 10.194, -13.736], [1.449, 2.126, -13.736], [3.079, 8.0, -12.896], [3.079, 4.319, -12.897], [3.078, 12.318, -12.561], [0.0, 0.002, -12.218], [0.0, 3.02, -11.497], [0.0, 9.297, -11.497], [-0.0, 6.158, -11.512], [4.287, 7.732, -10.376], [4.287, 4.584, -10.376], [1.87, 4.584, -10.376], [1.87, 7.732, -10.376], [1.804, 10.958, -10.339], [4.353, 10.958, -10.339], [1.804, 1.358, -10.339], [4.353, 1.358, -10.339], [1.548, 6.158, -9.317], [4.609, 6.158, -9.317], [4.614, 9.294, -9.327], [1.543, 9.294, -9.327], [1.543, 3.022, -9.327], [4.614, 3.022, -9.327], [1.567, 12.315, -9.081], [4.59, 12.315, -9.081], [-0.0, 6.157, -8.227], [6.157, 9.268, -8.217], [0.0, 3.048, -8.217], [3.078, 6.158, -8.19], [3.078, 9.274, -8.195], [3.078, 3.043, -8.194], [-0.0, 0.0, -8.106], [3.078, 12.315, -8.022], [0.0, 7.704, -7.138], [6.157, 4.611, -7.137], [3.078, 7.708, -7.116], [3.079, 4.607, -7.115], [0.0, 10.756, -7.057], [6.157, 1.56, -7.058], [3.079, 1.571, -7.023], [3.078, 10.745, -7.022], [1.535, 7.7, -6.015], [4.622, 7.7, -6.015], [1.535, 4.615, -6.014], [4.622, 4.616, -6.014], [4.625, 10.757, -5.968], [1.532, 1.558, -5.968], [4.625, 1.557, -5.968], [1.532, 10.758, -5.968], [1.536, 0.001, -4.896], [1.536, 3.094, -4.894], [1.538, 6.158, -4.92], [1.536, 9.221, -4.894], [4.621, 0.0, -4.896], [4.622, 3.094, -4.894], [4.62, 6.158, -4.92], [4.622, 9.221, -4.894], [3.079, 9.236, -3.81], [3.079, 0.0, -3.81], [3.079, 3.079, -3.81], [3.079, 6.157, -3.81], [6.157, 9.236, -3.81], [6.157, 0.0, -3.81], [6.157, 3.079, -3.81], [0.0, 6.157, -3.81], [3.079, 10.775, -2.721], [3.079, 1.539, -2.721], [3.079, 4.618, -2.721], [3.079, 7.696, -2.721], [6.157, 10.775, -2.721], [6.157, 1.539, -2.721], [6.157, 4.618, -2.721], [0.0, 7.696, -2.721], [4.618, 7.696, -1.633], [4.618, 10.775, -1.633], [4.618, 1.539, -1.633], [4.618, 4.618, -1.633], [1.539, 7.696, -1.633], [1.539, 10.775, -1.633], [1.539, 1.539, -1.633], [1.539, 4.618, -1.633], [4.618, 9.236, -0.544], [4.618, 0.0, -0.544], [4.618, 3.079, -0.544], [4.618, 6.157, -0.544], [1.539, 9.236, -0.544], [1.539, 0.0, -0.544], [1.539, 3.079, -0.544], [1.539, 6.157, -0.544], [0.0, 6.157, 0.544], [0.0, 9.236, 0.544], [0.0, 0.0, 0.544], [0.0, 3.079, 0.544], [3.079, 6.157, 0.544], [3.079, 9.236, 0.544], [3.079, 0.0, 0.544], [3.079, 3.079, 0.544], [0.0, 7.696, 1.633], [0.0, 10.775, 1.633], [0.0, 1.539, 1.633], [0.0, 4.618, 1.633], [3.079, 7.696, 1.633], [3.079, 10.775, 1.633], [3.079, 1.539, 1.633], [3.079, 4.618, 1.633], [1.539, 4.618, 2.721], [1.539, 7.696, 2.721], [1.539, 10.775, 2.721], [1.539, 1.539, 2.721], [4.618, 4.618, 2.721], [4.618, 7.696, 2.721], [4.618, 10.775, 2.721], [4.618, 1.539, 2.721], [1.539, 6.157, 3.81], [1.539, 9.236, 3.81], [1.539, 0.0, 3.81], [1.539, 3.079, 3.81], [4.618, 6.157, 3.81], [4.618, 9.236, 3.81], [4.618, 0.0, 3.81], [4.618, 3.079, 3.81], [3.06, 3.067, 4.918], [3.06, 6.142, 4.89], [3.06, 9.25, 4.89], [3.06, 0.011, 4.918], [6.176, 3.066, 4.918], [6.176, 6.142, 4.89], [6.176, 9.25, 4.89], [0.019, 0.011, 4.918], [0.034, 7.696, 5.934], [3.045, 7.696, 5.934], [0.03, 10.791, 5.996], [3.049, 10.791, 5.996], [0.03, 4.601, 5.996], [3.048, 4.601, 5.996], [0.035, 1.539, 6.056], [3.044, 1.539, 6.056], [4.618, 7.696, 6.919], [4.618, 10.783, 7.02], [4.618, 4.608, 7.021], [4.618, 1.538, 7.094], [1.54, 7.696, 7.069], [1.54, 10.791, 7.16], [1.54, 4.6, 7.16], [1.54, 1.538, 7.265], [4.618, 9.219, 7.97], [4.618, 6.172, 7.97], [4.618, 12.287, 8.094], [4.618, 3.104, 8.094], [1.54, 9.234, 8.191], [1.54, 6.157, 8.192], [1.54, 12.272, 8.453], [1.54, 3.119, 8.454], [6.05, 8.877, 9.101], [3.187, 8.877, 9.101], [3.187, 6.514, 9.101], [6.049, 6.514, 9.101], [5.94, 12.142, 9.419], [3.296, 12.141, 9.418], [5.94, 3.248, 9.419], [3.296, 3.248, 9.419], [1.54, 10.216, 10.609], [1.54, 5.174, 10.607], [1.54, 1.537, 10.593], [4.618, 5.272, 11.198], [4.618, 10.117, 11.199], [4.619, 1.537, 11.352], [2.962, 7.694, 11.582], [0.116, 7.694, 11.579], [2.852, 3.488, 12.39], [0.228, 3.488, 12.391], [2.852, 11.9, 12.392], [0.228, 11.9, 12.393], [0.254, 5.755, 13.471], [2.826, 5.754, 13.472], [2.827, 9.633, 13.472], [0.254, 9.632, 13.472], [2.888, 1.537, 13.829], [0.194, 1.537, 13.829], [4.619, 11.737, 14.721], [4.619, 3.65, 14.72], [4.619, 7.693, 14.419], [1.541, 3.627, 15.276], [1.541, 7.693, 15.218], [1.541, 11.759, 15.276], [5.952, 1.536, 16.348], [5.947, 5.704, 16.201], [5.948, 9.681, 16.2], [3.287, 1.536, 16.348], [3.291, 5.704, 16.201], [3.291, 9.681, 16.201], [3.268, 3.653, 17.64], [3.291, 7.693, 17.69], [3.268, 11.732, 17.64], [5.971, 3.653, 17.64], [5.948, 7.693, 17.69], [5.972, 11.732, 17.64], [1.541, 1.535, 18.649], [1.541, 5.695, 18.684], [1.541, 9.69, 18.684], [4.62, 5.674, 19.243], [4.62, 9.711, 19.244], [4.62, 1.535, 19.199]]}}, {"contact_face": "(101)", "contact_strains_percent": [4.2, -6.7], "area_angstrom2": 56.9, "formula": "C54Ga25Sc17Si60", "electron_barrier_eV": 0.02, "hole_barrier_eV": 2.2, "interface_energy_J_per_m2": 1.73, "rough_electron_barriers_at_the_semiconductors_upper_and_lower_faces_from_the_field_in_its_middle_eV": [-0.14, 0.18], "k_mesh": [4, 4, 1], "largest_force_eV_per_angstrom": 0.088, "relaxation_settled": true, "thickest_mixed_layer_angstrom": 0.0, "contact_atoms": 42, "contact_atoms_over_3.6_angstrom_from_the_semiconductors": 28, "structure_from_the_learned_potential": {"lattice_angstrom": [[6.157, 0.0, 0.0], [0.0, 9.236, 0.0], [1.542, 1.409, 34.516]], "species": ["Ga", "Ga", "Ga", "Ga", "Ga", "Ga", "Ga", "Ga", "Sc", "Sc", "Sc", "Sc", "Ga", "Sc", "Si", "Si", "Si", "Si", "Si", "Si", "C", "C", "C", "C", "C", "C", "Si", "Si", "Si", "Si", "Si", "Si", "C", "C", "C", "C", "C", "C", "Si", "Si", "Si", "Si", "Si", "Si", "C", "C", "C", "C", "C", "C", "Si", "Si", "Si", "Si", "Si", "Si", "C", "C", "C", "C", "C", "C", "Si", "Si", "Si", "Si", "Si", "Si", "C", "C", "C", "C", "C", "C", "Si", "Si", "Si", "Si", "Si", "Si", "C", "C", "C", "C", "C", "C", "Si", "Si", "Si", "Si", "Si", "Si", "C", "C", "C", "C", "C", "C", "Si", "Si", "Si", "Si", "Si", "Si", "C", "C", "C", "C", "C", "C", "Si", "Si", "Si", "Si", "Si", "Si", "C", "C", "C", "C", "C", "C", "Si", "Si", "Si", "Si", "Si", "Si", "Sc", "Sc", "Sc", "Sc", "Ga", "Ga", "Ga", "Ga", "Ga", "Ga", "Ga", "Ga", "Sc", "Sc", "Sc", "Sc", "Ga", "Ga", "Ga", "Ga", "Ga", "Ga", "Ga", "Ga", "Sc", "Sc", "Sc", "Sc"], "cartesian_positions_angstrom": [[1.728, 2.368, -15.228], [4.423, 2.373, -15.228], [4.855, 7.017, -15.204], [1.304, 7.01, -15.202], [1.761, 4.678, -14.14], [4.397, 4.686, -14.143], [4.909, 0.053, -14.008], [1.251, 0.047, -14.008], [3.081, 7.437, -12.943], [3.076, 1.751, -12.814], [-0.004, 2.904, -12.704], [0.001, 6.239, -12.502], [3.083, 4.596, -12.003], [0.0, 9.237, -11.482], [1.838, 7.59, -10.394], [4.316, 7.593, -10.395], [4.336, 1.654, -10.367], [1.821, 1.654, -10.367], [4.784, 4.618, -10.271], [1.375, 4.617, -10.273], [1.523, 9.239, -9.374], [4.63, 9.239, -9.374], [1.547, 6.148, -9.214], [4.61, 6.15, -9.214], [1.543, 3.099, -9.202], [4.613, 3.1, -9.202], [6.156, 9.236, -8.233], [3.078, 9.239, -8.233], [6.158, 6.177, -8.148], [0.0, 3.07, -8.138], [3.079, 6.134, -8.128], [3.078, 3.112, -8.121], [3.078, 7.716, -7.107], [3.078, 1.527, -7.106], [-0.001, 7.725, -7.102], [-0.0, 1.515, -7.102], [-0.001, 4.625, -7.069], [3.078, 4.624, -7.034], [4.617, 7.711, -5.997], [1.54, 7.711, -5.998], [1.539, 1.527, -5.997], [4.617, 1.527, -5.997], [4.624, 4.622, -5.969], [1.533, 4.622, -5.97], [1.537, 3.071, -4.905], [1.537, 6.169, -4.904], [1.54, 0.001, -4.902], [4.619, 3.071, -4.905], [4.619, 6.169, -4.903], [4.616, 0.002, -4.902], [3.079, 0.0, -3.81], [3.079, 3.079, -3.81], [3.079, 6.157, -3.81], [6.157, 0.0, -3.81], [6.157, 3.079, -3.81], [6.157, 6.157, -3.81], [3.079, 1.539, -2.721], [3.079, 4.618, -2.721], [3.079, 7.696, -2.721], [6.157, 1.539, -2.721], [6.157, 4.618, -2.721], [6.157, 7.696, -2.721], [4.618, 7.696, -1.633], [4.618, 1.539, -1.633], [4.618, 4.618, -1.633], [1.539, 7.696, -1.633], [1.539, 1.539, -1.633], [1.539, 4.618, -1.633], [4.618, 0.0, -0.544], [4.618, 3.079, -0.544], [4.618, 6.157, -0.544], [1.539, 0.0, -0.544], [1.539, 3.079, -0.544], [1.539, 6.157, -0.544], [0.0, 6.157, 0.544], [0.0, 0.0, 0.544], [0.0, 3.079, 0.544], [3.079, 6.157, 0.544], [3.079, 0.0, 0.544], [3.079, 3.079, 0.544], [0.0, 7.696, 1.633], [0.0, 1.539, 1.633], [0.0, 4.618, 1.633], [3.079, 7.696, 1.633], [3.079, 1.539, 1.633], [3.079, 4.618, 1.633], [1.539, 4.618, 2.721], [1.539, 7.696, 2.721], [1.539, 1.539, 2.721], [4.618, 4.618, 2.721], [4.618, 7.696, 2.721], [4.618, 1.539, 2.721], [1.539, 6.157, 3.81], [1.539, 0.0, 3.81], [1.539, 3.079, 3.81], [4.618, 6.157, 3.81], [4.618, 0.0, 3.81], [4.618, 3.079, 3.81], [3.079, 3.061, 4.888], [3.081, 6.172, 4.889], [3.081, -0.003, 4.896], [6.158, 3.061, 4.888], [6.155, 6.172, 4.889], [6.156, -0.003, 4.895], [3.085, 4.617, 5.947], [6.151, 4.616, 5.947], [6.157, 7.714, 6.021], [3.08, 7.714, 6.021], [3.08, 1.516, 6.016], [6.156, 1.516, 6.016], [1.54, 4.621, 6.986], [4.618, 4.61, 7.016], [1.54, 7.716, 7.106], [4.618, 1.525, 7.103], [1.539, 1.504, 7.101], [4.619, 7.704, 7.112], [1.538, 3.074, 8.066], [1.54, 6.162, 8.11], [4.618, 6.143, 8.134], [4.616, 3.073, 8.154], [4.618, 0.005, 8.244], [1.539, 9.218, 8.312], [3.03, 3.439, 9.091], [0.047, 3.441, 9.092], [0.016, 5.756, 9.095], [3.064, 5.754, 9.095], [3.126, 0.06, 9.403], [6.11, 0.056, 9.405], [1.542, 7.342, 10.61], [4.62, 2.235, 10.763], [4.62, 6.966, 10.88], [1.539, 2.004, 10.941], [2.864, 4.594, 11.473], [0.225, 4.596, 11.475], [3.297, 9.18, 11.909], [5.945, 9.18, 11.909], [0.264, 6.732, 13.102], [2.821, 6.731, 13.102], [3.291, 2.161, 13.21], [5.952, 2.158, 13.212], [1.546, 0.008, 14.179], [4.624, 4.654, 13.881], [1.543, 3.865, 14.577], [4.622, 8.474, 14.546], [0.234, 6.369, 15.572], [3.332, 1.732, 15.665], [5.906, 1.732, 15.665], [2.851, 6.368, 15.571], [3.341, 4.046, 16.763], [0.248, 8.635, 16.792], [2.834, 8.635, 16.794], [5.901, 4.048, 16.765], [1.544, 1.973, 17.823], [4.623, 6.589, 17.806], [1.544, 5.884, 18.162], [4.621, 1.244, 18.268]]}, "structure_relaxed_in_r2scan": {"lattice_angstrom": [[6.157, 0.0, 0.0], [0.0, 9.236, 0.0], [1.54, 1.506, 34.682]], "species": ["Ga", "Ga", "Ga", "Ga", "Ga", "Ga", "Ga", "Ga", "Sc", "Sc", "Sc", "Sc", "Ga", "Sc", "Si", "Si", "Si", "Si", "Si", "Si", "C", "C", "C", "C", "C", "C", "Si", "Si", "Si", "Si", "Si", "Si", "C", "C", "C", "C", "C", "C", "Si", "Si", "Si", "Si", "Si", "Si", "C", "C", "C", "C", "C", "C", "Si", "Si", "Si", "Si", "Si", "Si", "C", "C", "C", "C", "C", "C", "Si", "Si", "Si", "Si", "Si", "Si", "C", "C", "C", "C", "C", "C", "Si", "Si", "Si", "Si", "Si", "Si", "C", "C", "C", "C", "C", "C", "Si", "Si", "Si", "Si", "Si", "Si", "C", "C", "C", "C", "C", "C", "Si", "Si", "Si", "Si", "Si", "Si", "C", "C", "C", "C", "C", "C", "Si", "Si", "Si", "Si", "Si", "Si", "C", "C", "C", "C", "C", "C", "Si", "Si", "Si", "Si", "Si", "Si", "Sc", "Sc", "Sc", "Sc", "Ga", "Ga", "Ga", "Ga", "Ga", "Ga", "Ga", "Ga", "Sc", "Sc", "Sc", "Sc", "Ga", "Ga", "Ga", "Ga", "Ga", "Ga", "Ga", "Ga", "Sc", "Sc", "Sc", "Sc"], "cartesian_positions_angstrom": [[1.688, 2.345, -15.311], [4.472, 2.346, -15.311], [4.852, 6.983, -15.234], [1.308, 6.982, -15.234], [1.761, 4.636, -14.157], [4.398, 4.636, -14.156], [4.884, 0.018, -14.013], [1.275, 0.018, -14.013], [3.079, 7.395, -12.969], [3.08, 1.791, -12.875], [0.002, 2.649, -12.894], [0.001, 6.167, -12.457], [3.078, 4.631, -11.987], [0.0, 9.194, -11.496], [1.811, 7.553, -10.402], [4.346, 7.553, -10.402], [4.38, 1.684, -10.413], [1.777, 1.684, -10.413], [4.796, 4.634, -10.281], [1.36, 4.634, -10.281], [1.531, 9.239, -9.403], [4.626, 9.239, -9.403], [1.546, 6.145, -9.183], [4.611, 6.146, -9.183], [1.537, 3.102, -9.207], [4.62, 3.102, -9.207], [6.157, 9.238, -8.25], [3.078, 9.239, -8.259], [6.157, 6.183, -8.132], [-0.0, 3.064, -8.14], [3.078, 6.133, -8.112], [3.078, 3.114, -8.134], [3.078, 7.723, -7.101], [3.078, 1.526, -7.111], [-0.0, 7.734, -7.09], [-0.0, 1.512, -7.097], [0.0, 4.621, -7.061], [3.078, 4.617, -7.022], [4.616, 7.717, -5.998], [1.541, 7.717, -5.999], [1.541, 1.525, -6.002], [4.616, 1.525, -6.002], [4.625, 4.618, -5.969], [1.532, 4.618, -5.968], [1.537, 3.068, -4.9], [1.538, 6.169, -4.901], [1.541, 0.003, -4.896], [4.62, 3.069, -4.9], [4.62, 6.169, -4.901], [4.616, 0.003, -4.896], [3.079, 0.0, -3.81], [3.079, 3.079, -3.81], [3.079, 6.157, -3.81], [6.157, 0.0, -3.81], [6.157, 3.079, -3.81], [6.157, 6.157, -3.81], [3.079, 1.539, -2.721], [3.079, 4.618, -2.721], [3.079, 7.696, -2.721], [6.157, 1.539, -2.721], [6.157, 4.618, -2.721], [6.157, 7.696, -2.721], [4.618, 7.696, -1.633], [4.618, 1.539, -1.633], [4.618, 4.618, -1.633], [1.539, 7.696, -1.633], [1.539, 1.539, -1.633], [1.539, 4.618, -1.633], [4.618, 0.0, -0.544], [4.618, 3.079, -0.544], [4.618, 6.157, -0.544], [1.539, 0.0, -0.544], [1.539, 3.079, -0.544], [1.539, 6.157, -0.544], [0.0, 6.157, 0.544], [0.0, 0.0, 0.544], [0.0, 3.079, 0.544], [3.079, 6.157, 0.544], [3.079, 0.0, 0.544], [3.079, 3.079, 0.544], [0.0, 7.696, 1.633], [0.0, 1.539, 1.633], [0.0, 4.618, 1.633], [3.079, 7.696, 1.633], [3.079, 1.539, 1.633], [3.079, 4.618, 1.633], [1.539, 4.618, 2.721], [1.539, 7.696, 2.721], [1.539, 1.539, 2.721], [4.618, 4.618, 2.721], [4.618, 7.696, 2.721], [4.618, 1.539, 2.721], [1.539, 6.157, 3.81], [1.539, 0.0, 3.81], [1.539, 3.079, 3.81], [4.618, 6.157, 3.81], [4.618, 0.0, 3.81], [4.618, 3.079, 3.81], [3.078, 3.062, 4.895], [3.081, 6.168, 4.895], [3.08, -0.005, 4.899], [6.158, 3.062, 4.895], [6.155, 6.168, 4.895], [6.156, -0.005, 4.899], [3.083, 4.615, 5.958], [6.152, 4.615, 5.958], [6.156, 7.706, 6.008], [3.08, 7.706, 6.008], [3.079, 1.518, 6.004], [6.157, 1.518, 6.004], [1.539, 4.619, 7.014], [4.618, 4.609, 7.037], [1.539, 7.708, 7.105], [4.618, 1.516, 7.102], [1.539, 1.501, 7.102], [4.618, 7.71, 7.11], [1.539, 3.062, 8.076], [1.54, 6.161, 8.126], [4.618, 6.156, 8.123], [4.618, 3.056, 8.147], [4.618, 0.005, 8.233], [1.539, 9.215, 8.264], [3.041, 3.446, 9.105], [0.038, 3.446, 9.105], [-0.001, 5.753, 9.117], [3.08, 5.753, 9.117], [3.102, -0.01, 9.393], [6.134, -0.011, 9.393], [1.54, 7.265, 10.7], [4.618, 2.086, 10.706], [4.618, 7.053, 10.878], [1.54, 1.984, 10.884], [2.909, 4.557, 11.616], [0.17, 4.557, 11.616], [3.231, 9.177, 12.004], [6.006, 9.177, 12.004], [0.232, 6.709, 13.165], [2.849, 6.709, 13.165], [3.259, 2.234, 13.192], [5.979, 2.235, 13.191], [1.54, -0.033, 14.303], [4.619, 4.657, 14.109], [1.541, 4.005, 14.597], [4.619, 8.643, 14.572], [0.208, 6.475, 15.651], [3.296, 1.831, 15.684], [5.942, 1.831, 15.683], [2.874, 6.475, 15.651], [3.31, 4.111, 16.844], [0.196, 8.716, 16.903], [2.886, 8.715, 16.904], [5.929, 4.111, 16.844], [1.541, 1.947, 17.937], [4.62, 6.584, 17.95], [1.541, 6.057, 18.207], [4.619, 1.394, 18.3]]}}], "notes_on_the_results": {"notes": ["at electron barriers under 0.02 eV the Fermi level is inside r²SCAN's own conduction band, whose electrons may hold the barrier up", "the search could add or remove atoms at the chemical potentials given, as if from a reservoir, and the interface energy includes what that gained; had the two crystals been their only source, with pure elements left over, the same cells would give 2.71 J/m², or less if those elements reacted in turn"]}, "run_times": ["structure search with the learned potential PET-MAD, 2 runs (156 to 213 atoms): 672 to 1,135 s each on 16 vCPUs (AMD EPYC).", "r²SCAN relaxation in our DFT code, 2 runs (156 to 213 atoms): 101 to 276 s each on 16 vCPUs (AMD EPYC).", "r²SCAN single point in our DFT code (213 atoms): 678 s on 16 vCPUs (Intel Xeon).", "r²SCAN single point in our DFT code (156 atoms): 134 s on 16 vCPUs (Intel Xeon)."]}